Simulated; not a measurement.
{"material": "TiN(001) on BaWO₄(101) (scheelite structure)", "family": "metal films on oxides and halides", "design": {"metal": "TiN(001)", "substrate": "BaWO4(101)"}, "interface": "TiN(001) on BaWO₄(101) (scheelite structure)", "metal_structure": "rock salt", "model": "A clean film on a clean face, at 0 K. It is strained to a common cell with at least six of its atoms to a layer, and never to a smaller one or a multiple of that, even where the two lattices match, so it usually meets the face at many different sites. The work of adhesion is the work to part them, or twice the metal's surface energy if that is less. The contact angle follows from it by the Young–Dupré equation.", "method": "r²SCAN+rVV10 with PAW at 450 eV, in the DFT code. The learned potential PET-MAD searched for the face's reconstruction and the film's placing, and DFT relaxed the lowest that it found, with the ceramic's lower half held and the film's outer layers rigid. There is no dipole correction. Each material's crystal and surface energy, and an insulator's band edges, were calculated once beforehand, and aren't among this design's timed runs.", "check_against_measurements": {"summary": "The work of adhesion was compared with published wetting, mostly read at second hand (Harding 1970, Ogino 1973, Li 1992, Gladkikh 2015, and others). Nearly all is of liquid drops, whose works were divided by 0.78, the median ratio of the liquids' measured tensions to the calculated surface energies. On 46 pairs, changes were 0.73 J/m² off, against 0.84 for predicting none, but changes of substrate alone were no better than predicting none, and Fe, Co and Ni on silica came out about 1 J/m² too low. So the least change is supported only for a change of metal. A single contact angle, fitted to all pairs, does better, at 0.60. Pairs that reacted in the laboratory were left out, though some are allowed here, such as Ti on MgO. The angle was not scored, and the height and the barrier are unchecked. Three pairs that were found later, on Y₂O₃ and BaTiO₃, were missed by 0.4 to 0.6 J/m², and leave those figures nearly as they are. Only 16 of the listed crystals were compared, so the rest are unchecked, as are films of Sb, Bi and compounds.", "properties": {"work of adhesion": {"bar": "missed, with an error in a change of 0.73 J/m² where at most 0.45 was allowed, and 73% of signs right where 80% were needed", "least_change_taken_as_resolved": "0.8 J/m²"}}, "failed": {"a work of adhesion's change between two substrates": "an error in a change of 0.68 J/m², against a bar of 0.45 and 0.60 for predicting no change"}}, "known_limit": "The work to part is the strained film's, while the metal's surface energy is the unstrained one. The contact angle, the cap on the work of adhesion and any interface energy therefore mix the two, and may be biased where the strain changes the film's area by over 5%, as it does in this cell. The size of that bias wasn't calculated.", "warnings": ["There is no Hubbard U, and no spin unless the metal is a magnet, so electrons that pass to the oxide's cations are poorly described.", "The film is perfectly ordered, and none of its elements is let gather at a face. Its contact angle is only formal."], "caution": "Some of these results are doubtful; see the notes after them.", "work_of_adhesion_J_per_m2": 0.52, "work_to_part_J_per_m2": 0.52, "work_to_part_before_sides_relax_J_per_m2": 0.83, "work_to_part_by_PET_MAD_J_per_m2": 0.4, "given_back_as_sides_relax_J_per_m2": {"film": 0.14, "ceramic": 0.17}, "contact_angle_degrees": 135, "metal_surface_energy_J_per_m2": 1.78, "ceramic_surface_energy_mean_of_both_faces_J_per_m2": 0.69, "first_layer_above_highest_ceramic_atom_angstrom": 2.28, "first_layer_to_nearest_ceramic_atom": {"N–Ba": {"least_angstrom": 2.83, "mean_angstrom": 3.67, "film_atoms": 14, "film_atoms_near_the_least": 2, "near_means_within_angstrom": 0.35}, "N–O": {"least_angstrom": 2.79, "mean_angstrom": 3.04, "film_atoms": 14, "film_atoms_near_the_least": 10, "near_means_within_angstrom": 0.35}, "N–W": {"least_angstrom": 3.42, "mean_angstrom": 4.28, "film_atoms": 14, "film_atoms_near_the_least": 2, "near_means_within_angstrom": 0.35}, "Ti–Ba": {"least_angstrom": 3.1, "mean_angstrom": 3.84, "film_atoms": 14, "film_atoms_near_the_least": 3, "near_means_within_angstrom": 0.35}, "Ti–O": {"least_angstrom": 2.17, "mean_angstrom": 3.25, "film_atoms": 14, "film_atoms_near_the_least": 4, "near_means_within_angstrom": 0.35}, "Ti–W": {"least_angstrom": 3.62, "mean_angstrom": 4.41, "film_atoms": 14, "film_atoms_near_the_least": 4, "near_means_within_angstrom": 0.35}}, "in_the_top_angstrom_of_a_cell_of_the_bare_face": "3 O and 1 Ba", "area_angstrom2": 115.9, "film_principal_strains": [-0.0126, -0.0603], "angle_as_laid_between_film_shortest_in_plane_bond_and_face_shortest_repeat_degrees": 46.4, "k_mesh": [5, 2, 1], "electron_barrier_with_HSE06_edges_eV": 1.33, "ceramic_HSE06_gap_on_its_mesh_eV": 6.33, "barrier_range_over_the_middle_atoms_eV": 0.8, "barrier_definition": "The bulk's HSE06 conduction edge, lined up on the electrostatic potential at the slab's middle atoms, less the slab's r²SCAN+rVV10 Fermi level. The range is the span of those atoms' line-ups. That span is between single sites of a thin, relaxed slab, and isn't the mean's error. In 173 test designs the innermost atoms alone moved the mean by at most about 0.25 eV.", "bulk_HSE06_and_r2SCAN_edges_seconds_on_16_CPUs": 168, "crystals": ["BaWO₄ is indexed in I41/a, with a = 5.615 Å, c = 12.570 Å, as DFT relaxed it. It started from the Materials Project's entry mp-19048, which PET-MAD relaxed first."], "structure_relaxed_by_PET_MAD": {"cell_angstrom": [[2.12, 5.199, 0.0], [-20.182, 5.199, 0.0], [0.0, 0.0, 28.91]], "elements": ["Ba", "Ba", "Ba", "O", "O", "O", "O", "O", "O", "O", "O", "O", "W", "W", "W", "O", "O", "O", "O", "O", "O", "W", "W", "W", "O", "O", "O", "O", "O", "O", "O", "O", "O", "Ba", "Ba", "Ba", "Ba", "Ba", "Ba", "O", "O", "O", "O", "O", "O", "O", "O", "O", "W", "W", "W", "O", "O", "O", "O", "O", "O", "W", "W", "W", "O", "O", "O", "O", "O", "O", "O", "O", "O", "Ba", "Ba", "Ba", "Ti", "Ti", "Ti", "Ti", "Ti", "Ti", "Ti", "Ti", "Ti", "Ti", "Ti", "Ti", "Ti", "Ti", "N", "N", "N", "N", "N", "N", "N", "N", "N", "N", "N", "N", "N", "N", "Ti", "Ti", "Ti", "Ti", "Ti", "Ti", "Ti", "Ti", "Ti", "Ti", "Ti", "Ti", "Ti", "Ti", "N", "N", "N", "N", "N", "N", "N", "N", "N", "N", "N", "N", "N", "N", "Ti", "Ti", "Ti", "Ti", "Ti", "Ti", "Ti", "Ti", "Ti", "Ti", "Ti", "Ti", "Ti", "Ti", "N", "N", "N", "N", "N", "N", "N", "N", "N", "N", "N", "N", "N", "N", "Ti", "Ti", "Ti", "Ti", "Ti", "Ti", "Ti", "Ti", "Ti", "Ti", "Ti", "Ti", "Ti", "Ti", "N", "N", "N", "N", "N", "N", "N", "N", "N", "N", "N", "N", "N", "N"], "positions_angstrom": [[-4.735, 4.893, 5.621], [-12.169, 4.893, 5.621], [-17.483, 10.092, 5.621], [0.157, 4.12, 5.5], [-7.277, 4.12, 5.5], [-14.711, 4.12, 5.5], [-2.626, 3.437, 5.849], [-10.06, 3.437, 5.849], [-15.374, 8.636, 5.849], [-4.798, 1.242, 6.377], [-10.112, 6.441, 6.377], [-17.546, 6.441, 6.377], [-1.026, 3.404, 6.611], [-8.46, 3.404, 6.611], [-13.774, 8.603, 6.611], [-0.538, 1.693, 6.879], [-5.852, 6.892, 6.879], [-13.286, 6.892, 6.879], [-5.365, 3.645, 7.792], [-12.799, 3.645, 7.792], [-18.113, 8.844, 7.792], [-4.781, 1.962, 7.989], [-10.095, 7.161, 7.989], [-17.529, 7.161, 7.989], [-1.059, 4.262, 8.184], [-8.493, 4.262, 8.184], [-15.927, 4.262, 8.184], [-3.159, 2.045, 8.727], [-8.473, 7.244, 8.727], [-15.907, 7.244, 8.727], [-3.73, 6.19, 9.04], [-11.164, 6.19, 9.04], [-18.598, 6.19, 9.04], [-1.073, 0.438, 9.259], [-6.387, 5.637, 9.259], [-13.821, 5.637, 9.259], [-2.608, 4.181, 10.415], [-9.989, 4.093, 10.435], [-15.356, 9.31, 10.461], [-5.24, 3.751, 10.918], [-12.737, 3.738, 11.141], [-17.952, 8.77, 10.98], [-0.543, 2.549, 10.882], [-7.865, 2.586, 10.975], [-13.264, 7.659, 10.998], [-0.577, 5.426, 11.87], [-8.003, 5.523, 11.729], [-15.753, 5.426, 12.184], [0.996, 2.548, 11.781], [-6.318, 2.703, 11.877], [-11.696, 7.695, 11.847], [-3.389, 6.31, 12.07], [-11.04, 6.038, 11.944], [-18.639, 6.056, 11.951], [-2.948, 2.924, 12.887], [-10.505, 2.863, 13.021], [-15.436, 8.034, 13.262], [-2.693, 1.222, 13.338], [-7.71, 6.417, 13.235], [-15.739, 6.34, 13.692], [0.851, 3.188, 13.414], [-6.344, 3.498, 13.463], [-11.872, 8.098, 13.558], [-1.097, 1.115, 14.066], [-5.977, 6.57, 13.498], [-14.452, 5.663, 14.744], [-1.712, 5.98, 14.694], [-8.435, 5.704, 14.724], [-17.252, 6.302, 14.674], [-4.17, 4.86, 14.061], [-12.015, 4.754, 13.973], [-17.231, 9.864, 14.017], [-9.841, 9.45, 17.219], [-12.549, 10.583, 16.953], [-15.305, 11.682, 16.916], [-18.052, 12.802, 17.089], [-20.775, 13.899, 17.161], [-23.543, 15.029, 17.177], [-26.268, 16.142, 16.812], [-8.783, 12.067, 17.154], [-11.497, 13.179, 17.127], [-14.232, 14.274, 17.185], [-19.124, 10.204, 17.135], [-21.854, 11.308, 16.848], [-24.588, 12.441, 17.123], [-27.304, 13.539, 17.128], [-11.718, 8.717, 16.91], [-14.462, 9.818, 16.929], [-17.214, 10.93, 16.867], [-19.951, 12.059, 16.947], [-22.688, 13.188, 16.882], [-25.415, 14.284, 16.917], [-7.981, 10.195, 16.907], [-10.645, 11.313, 16.927], [-13.402, 12.445, 16.944], [-16.141, 13.554, 16.875], [-18.887, 14.646, 16.924], [-21.641, 15.763, 16.888], [-24.352, 16.882, 16.898], [-9.024, 7.617, 16.908], [-9.002, 7.584, 19.165], [-11.753, 8.729, 19.165], [-14.466, 9.846, 19.143], [-17.199, 10.949, 19.125], [-19.958, 12.05, 19.156], [-22.674, 13.157, 19.146], [-25.42, 14.297, 19.166], [-7.935, 10.205, 19.16], [-10.694, 11.317, 19.16], [-13.42, 12.415, 19.144], [-16.146, 13.53, 19.133], [-18.889, 14.666, 19.157], [-21.606, 15.777, 19.13], [-24.366, 16.882, 19.156], [-9.844, 9.457, 19.186], [-12.577, 10.574, 19.108], [-15.31, 11.685, 19.092], [-18.048, 12.799, 19.119], [-20.781, 13.912, 19.154], [-23.513, 15.026, 19.161], [-26.24, 16.14, 19.089], [-8.786, 12.058, 19.156], [-11.52, 13.175, 19.142], [-14.249, 14.285, 19.164], [-19.104, 10.197, 19.142], [-21.841, 11.312, 19.088], [-24.576, 12.428, 19.137], [-27.301, 13.542, 19.142], [-9.851, 9.458, 21.297], [-12.582, 10.572, 21.297], [-15.314, 11.686, 21.297], [-18.046, 12.8, 21.297], [-20.777, 13.915, 21.297], [-23.509, 15.029, 21.297], [-26.241, 16.143, 21.297], [-8.79, 12.058, 21.297], [-11.522, 13.172, 21.297], [-14.254, 14.286, 21.297], [-19.106, 10.201, 21.297], [-21.838, 11.315, 21.297], [-24.569, 12.429, 21.297], [-27.301, 13.543, 21.297], [-11.747, 8.716, 21.297], [-14.478, 9.83, 21.297], [-17.21, 10.944, 21.297], [-19.942, 12.058, 21.297], [-22.673, 13.172, 21.297], [-25.405, 14.286, 21.297], [-7.955, 10.201, 21.297], [-10.686, 11.315, 21.297], [-13.418, 12.429, 21.297], [-16.15, 13.543, 21.297], [-18.881, 14.657, 21.297], [-21.613, 15.771, 21.297], [-24.345, 16.885, 21.297], [-9.015, 7.602, 21.297], [-9.015, 7.602, 23.41], [-11.747, 8.716, 23.41], [-14.478, 9.83, 23.41], [-17.21, 10.944, 23.41], [-19.942, 12.058, 23.41], [-22.673, 13.172, 23.41], [-25.405, 14.286, 23.41], [-7.955, 10.201, 23.41], [-10.686, 11.315, 23.41], [-13.418, 12.429, 23.41], [-16.15, 13.543, 23.41], [-18.882, 14.657, 23.41], [-21.613, 15.771, 23.41], [-24.345, 16.886, 23.41], [-9.851, 9.458, 23.41], [-12.582, 10.572, 23.41], [-15.314, 11.686, 23.41], [-18.046, 12.8, 23.41], [-20.777, 13.915, 23.41], [-23.509, 15.029, 23.41], [-26.241, 16.143, 23.41], [-8.79, 12.058, 23.41], [-11.522, 13.172, 23.41], [-14.254, 14.286, 23.41], [-19.106, 10.201, 23.41], [-21.838, 11.315, 23.41], [-24.569, 12.429, 23.41], [-27.301, 13.543, 23.41]]}, "structure_relaxed_by_DFT": {"cell_angstrom": [[2.12, 5.199, 0.0], [-20.182, 5.199, 0.0], [0.0, 0.0, 28.91]], "elements": ["Ba", "Ba", "Ba", "O", "O", "O", "O", "O", "O", "O", "O", "O", "W", "W", "W", "O", "O", "O", "O", "O", "O", "W", "W", "W", "O", "O", "O", "O", "O", "O", "O", "O", "O", "Ba", "Ba", "Ba", "Ba", "Ba", "Ba", "O", "O", "O", "O", "O", "O", "O", "O", "O", "W", "W", "W", "O", "O", "O", "O", "O", "O", "W", "W", "W", "O", "O", "O", "O", "O", "O", "O", "O", "O", "Ba", "Ba", "Ba", "Ti", "Ti", "Ti", "Ti", "Ti", "Ti", "Ti", "Ti", "Ti", "Ti", "Ti", "Ti", "Ti", "Ti", "N", "N", "N", "N", "N", "N", "N", "N", "N", "N", "N", "N", "N", "N", "Ti", "Ti", "Ti", "Ti", "Ti", "Ti", "Ti", "Ti", "Ti", "Ti", "Ti", "Ti", "Ti", "Ti", "N", "N", "N", "N", "N", "N", "N", "N", "N", "N", "N", "N", "N", "N", "Ti", "Ti", "Ti", "Ti", "Ti", "Ti", "Ti", "Ti", "Ti", "Ti", "Ti", "Ti", "Ti", "Ti", "N", "N", "N", "N", "N", "N", "N", "N", "N", "N", "N", "N", "N", "N", "Ti", "Ti", "Ti", "Ti", "Ti", "Ti", "Ti", "Ti", "Ti", "Ti", "Ti", "Ti", "Ti", "Ti", "N", "N", "N", "N", "N", "N", "N", "N", "N", "N", "N", "N", "N", "N"], "positions_angstrom": [[-4.735, 4.893, 5.621], [-12.169, 4.893, 5.621], [-17.483, 10.092, 5.621], [0.157, 4.12, 5.5], [-7.277, 4.12, 5.5], [-14.711, 4.12, 5.5], [-2.626, 3.437, 5.849], [-10.06, 3.437, 5.849], [-15.374, 8.636, 5.849], [-4.798, 1.242, 6.377], [-10.112, 6.441, 6.377], [-17.546, 6.441, 6.377], [-1.026, 3.404, 6.611], [-8.46, 3.404, 6.611], [-13.774, 8.603, 6.611], [-0.538, 1.693, 6.879], [-5.852, 6.892, 6.879], [-13.286, 6.892, 6.879], [-5.365, 3.645, 7.792], [-12.799, 3.645, 7.792], [-18.113, 8.844, 7.792], [-4.781, 1.962, 7.989], [-10.095, 7.161, 7.989], [-17.529, 7.161, 7.989], [-1.059, 4.262, 8.184], [-8.493, 4.262, 8.184], [-15.927, 4.262, 8.184], [-3.159, 2.045, 8.727], [-8.473, 7.244, 8.727], [-15.907, 7.244, 8.727], [-3.73, 6.19, 9.04], [-11.164, 6.19, 9.04], [-18.598, 6.19, 9.04], [-1.073, 0.438, 9.259], [-6.387, 5.637, 9.259], [-13.821, 5.637, 9.259], [-2.614, 4.173, 10.421], [-9.977, 4.1, 10.466], [-15.357, 9.306, 10.514], [-5.247, 3.691, 10.808], [-12.678, 3.67, 10.934], [-17.98, 8.79, 10.913], [-0.552, 2.541, 10.85], [-7.866, 2.574, 10.896], [-13.233, 7.67, 10.949], [-0.558, 5.43, 11.675], [-7.964, 5.558, 11.61], [-15.639, 5.481, 11.969], [0.982, 2.585, 11.764], [-6.325, 2.69, 11.82], [-11.648, 7.721, 11.769], [-3.377, 6.308, 12.025], [-11.023, 6.056, 11.943], [-18.594, 6.115, 11.94], [-2.982, 2.912, 12.781], [-10.437, 2.888, 12.95], [-15.447, 8.1, 13.094], [-2.652, 1.204, 13.175], [-7.641, 6.434, 13.136], [-15.666, 6.38, 13.507], [0.833, 3.28, 13.372], [-6.355, 3.566, 13.355], [-11.795, 8.248, 13.442], [-1.021, 1.154, 13.822], [-5.897, 6.583, 13.396], [-14.342, 5.775, 14.54], [-1.638, 5.9, 14.509], [-8.403, 5.701, 14.57], [-17.166, 6.276, 14.486], [-4.122, 4.84, 14.036], [-11.923, 4.778, 14.016], [-17.195, 9.881, 14.021], [-9.812, 9.448, 17.066], [-12.516, 10.585, 16.83], [-15.26, 11.677, 16.786], [-18.001, 12.797, 16.906], [-20.727, 13.892, 16.978], [-23.52, 15.029, 17.014], [-26.233, 16.14, 16.732], [-8.741, 12.068, 16.985], [-11.455, 13.178, 16.94], [-14.185, 14.268, 17.015], [-19.097, 10.207, 16.971], [-21.812, 11.304, 16.751], [-24.544, 12.437, 16.949], [-27.264, 13.535, 16.944], [-11.684, 8.716, 16.778], [-14.422, 9.816, 16.788], [-17.173, 10.928, 16.719], [-19.908, 12.056, 16.808], [-22.65, 13.187, 16.725], [-25.382, 14.28, 16.811], [-7.947, 10.194, 16.773], [-10.609, 11.314, 16.796], [-13.359, 12.442, 16.806], [-16.099, 13.555, 16.724], [-18.846, 14.642, 16.808], [-21.601, 15.76, 16.752], [-24.315, 16.882, 16.77], [-8.985, 7.614, 16.782], [-8.966, 7.584, 18.993], [-11.716, 8.725, 18.99], [-14.428, 9.844, 18.968], [-17.161, 10.945, 18.937], [-19.915, 12.05, 18.98], [-22.634, 13.156, 18.96], [-25.381, 14.293, 18.99], [-7.899, 10.202, 18.983], [-10.656, 11.316, 18.988], [-13.382, 12.414, 18.971], [-16.108, 13.53, 18.948], [-18.849, 14.662, 18.984], [-21.57, 15.772, 18.946], [-24.326, 16.882, 18.975], [-9.806, 9.454, 19.043], [-12.54, 10.574, 18.969], [-15.274, 11.685, 18.951], [-18.011, 12.798, 18.965], [-20.742, 13.91, 18.996], [-23.473, 15.024, 19.016], [-26.203, 16.139, 18.958], [-8.754, 12.058, 19.002], [-11.488, 13.176, 18.982], [-14.208, 14.282, 19.013], [-19.063, 10.195, 18.995], [-21.803, 11.31, 18.952], [-24.541, 12.427, 18.983], [-27.265, 13.54, 18.986], [-9.814, 9.456, 21.148], [-12.545, 10.57, 21.148], [-15.277, 11.684, 21.148], [-18.009, 12.798, 21.148], [-20.74, 13.912, 21.148], [-23.472, 15.026, 21.148], [-26.204, 16.14, 21.148], [-8.754, 12.055, 21.148], [-11.485, 13.169, 21.148], [-14.217, 14.283, 21.148], [-19.069, 10.198, 21.148], [-21.801, 11.313, 21.148], [-24.532, 12.427, 21.148], [-27.264, 13.541, 21.148], [-11.71, 8.713, 21.148], [-14.441, 9.827, 21.148], [-17.173, 10.941, 21.148], [-19.905, 12.055, 21.148], [-22.636, 13.169, 21.148], [-25.368, 14.283, 21.148], [-7.918, 10.198, 21.148], [-10.649, 11.313, 21.148], [-13.381, 12.427, 21.148], [-16.113, 13.541, 21.148], [-18.844, 14.655, 21.148], [-21.576, 15.769, 21.148], [-24.308, 16.883, 21.148], [-8.978, 7.599, 21.148], [-8.978, 7.599, 23.261], [-11.71, 8.713, 23.261], [-14.441, 9.827, 23.261], [-17.173, 10.941, 23.261], [-19.905, 12.055, 23.261], [-22.636, 13.169, 23.261], [-25.368, 14.284, 23.261], [-7.918, 10.198, 23.261], [-10.65, 11.313, 23.261], [-13.381, 12.427, 23.261], [-16.113, 13.541, 23.261], [-18.844, 14.655, 23.261], [-21.576, 15.769, 23.261], [-24.308, 16.883, 23.261], [-9.814, 9.456, 23.261], [-12.545, 10.57, 23.261], [-15.277, 11.684, 23.261], [-18.009, 12.798, 23.261], [-20.74, 13.912, 23.261], [-23.472, 15.026, 23.261], [-26.204, 16.14, 23.261], [-8.754, 12.055, 23.261], [-11.485, 13.169, 23.261], [-14.217, 14.283, 23.261], [-19.069, 10.198, 23.261], [-21.801, 11.313, 23.261], [-24.532, 12.427, 23.261], [-27.264, 13.541, 23.261]]}, "notes_on_the_results": {"warnings": ["The ceramic's top, from which the height is taken, is at its highest O, and 0.29 Å above the bare face's. Of the atoms in its outer 1 Å, 4 of 9 O have risen by 0.21 to 0.63 Å, 1 of 1 W has risen by 0.35 Å, 1 of 9 O has sunk by 0.52 Å and 3 of 3 Ba have sunk by 0.10 to 0.12 Å. The rest have kept their heights within 0.1 Å."]}, "run_times": ["search of a film's placings with PET-MAD (184 atoms): 345 s on 16 vCPUs (AMD EPYC).", "r²SCAN+rVV10 relaxation of a slab, 5 runs (72 to 184 atoms): 159 to 1,259 s each on 16 vCPUs (AMD EPYC, Intel Xeon).", "r²SCAN+rVV10 levels of a slab (184 atoms): 158 s on 16 vCPUs (AMD EPYC)."]}